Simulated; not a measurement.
{"formula": "Ag4Zn15Al", "space_group": "P4/mmm", "property": "orbital make-up of the electronic states", "method": {"name": "r²SCAN, with Löwdin's projections of the states", "program": "our DFT code", "known_error": "In our tests on 61 crystals, our DFT code and VASP agreed within 0.05 eV on a centre and 1 point on a share nine times in ten, but another choice of orbitals often changes a share by 10 to 60% of itself, and typically moves a centre by 0.1 eV, or by 0.3 for an early metal's d and 0.7 for a metal's p."}, "notes": ["Our DFT code projects the states on free atoms' orbitals, made orthogonal by Löwdin's method, and our own script averages over energy, so counts and shares are approximate.", "A shell's centre is the mean energy of the middle 80% of its filled states, over all its element's atoms, and its marks are the means around their 10% and 90% points. Its count includes its share of the bonds, so a formally empty shell has one too.", "In our tests against measurement (in arXiv:1505.05245 and arXiv:2007.11150), r²SCAN put the d states of Zn and Cd 1.6 to 3.2 eV too high.", "Energies are from the Fermi level, and states are counted down to −12 eV, or −17 for Zn 3d and Al 3p. A shell may have gaps between its marks, so its centre is a mean and needn't be a level. Weight in a distant band can pull a mark far out, and the centre too.", "Densities of states are of both spins, and are converged to about 5%, except beside narrow peaks and in dips. Those at the Fermi level are averaged over about 0.1 eV, so beside a steep edge they take in its tail."], "caution": "Some of these results are doubtful; see the notes after them.", "values": {"filled_shells": {"Ag 4d": {"electrons_per_atom": 9.8, "centre_eV": -5.78, "lower_mark_eV": -7.4, "upper_mark_eV": -4.8}, "Zn 3d": {"electrons_per_atom": 10.0, "centre_eV": -8.02, "lower_mark_eV": -8.6, "upper_mark_eV": -7.4}, "Al 3p": {"electrons_per_atom": 3.4, "centre_eV": -4.31, "lower_mark_eV": -8.8, "upper_mark_eV": -0.9}}, "states_at_the_fermi_level_per_eV_per_atom": 0.29, "mean_states_per_eV_per_atom_in_ranges_from_the_fermi_level": {"−1.5 to 0 eV": 0.25, "−0.3 to 0 eV": 0.26, "0 to 0.3 eV": 0.28, "0 to 1.5 eV": 0.28}, "shares_at_the_fermi_level_percent": {"Al 3p": 6, "Ag 4d": 4, "Zn 3d": 2, "the rest": 88}, "states_at_the_fermi_level_per_eV_per_atom_of_its_element": {"Ag 4d": 0.053, "Zn 3d": 0.009, "Al 3p": 0.32}}, "structure": {"cell": {"a": 3.878, "c": 19.729}, "sites": [["Ag", "2g", 0, 0, 0.1999], ["Ag", "2g", 0, 0, 0.4009], ["Zn", "1c", 0.5, 0.5, 0], ["Zn", "2e", 0, 0.5, 0.5], ["Zn", "2h", 0.5, 0.5, 0.2012], ["Zn", "2h", 0.5, 0.5, 0.3998], ["Zn", "4i", 0, 0.5, 0.0981], ["Zn", "4i", 0, 0.5, 0.3005], ["Al", "1a", 0, 0, 0]], "relaxed_in": "r²SCAN", "starting_structure": "a calculated one from the Alexandria database"}, "ground_state": {"method": "r²SCAN", "program": "our DFT code", "energy_above_hull_meV_per_atom": 50, "magnetic_order": "none"}, "notes_on_the_results": {"notes": ["Within 1.5 eV of the Fermi level the density of states, per eV and atom and averaged over about 0.1 eV, is highest (0.29) at +0.05 eV. Within 1.5 eV of the Fermi level it is lowest (0.23) at the lower end of that range.", "The rest of the states lies in shells that aren't named, such as most elements' outer s, or in no orbital, as between the atoms. At the Fermi level it is so large that the named shells are a poor description. Most metals' empty p shells aren't projected on, so their neighbours' counts and shares take in part of that weight."]}, "run_times": {"this_property": ["Our DFT code, r²SCAN single point with density of states (20 atoms, 243 k-points, 1,156-point k-mesh for the density of states): 71 s on 16 vCPUs (Intel Xeon)."]}}